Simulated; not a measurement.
{"formula": "Sc4Co2CuZn", "space_group": "R-3m", "property": "electric field gradients and quadrupole couplings", "method": {"name": "r²SCAN", "program": "dft", "known_error": "In our tests on 74 crystals, none a known magnet or with a U, 83 quadrupole couplings lay typically 10% from the measured ones, but small ones can be far off, and in four salts with nearly degenerate d orbitals Fe's Mössbauer splittings were mostly 1.6 to 3 times too large."}, "notes": ["The gradients are for atoms at rest. Vzz is the tensor's principal value of largest size. A coupling is the size of eQVzz/h, for the isotope's tabulated quadrupole moment Q (Stone, IAEA, INDC(NDS)-0833, 2021). A site's number counts its element's sites in the structure's order.", "The gradients are those of the magnetic state, whose order, uneven filling of the orbitals or slight distortion can give a site a gradient or an asymmetry that the structure's symmetry forbids. Where it makes a site's atoms differ, the largest is given. An NQR line leaves out the hyperfine field of that order, which would split it.", "The remaining notes are on the crystal's structure and ground state.", "r²SCAN puts the magnetic metals Cr, Fe and Co too low in energy beside many of their compounds, so one that has been made can seem unstable, most of all where that element is among its competing phases.", "r²SCAN can give a metal moments that are too large, or that the real one lacks, and can choose the wrong order."], "caution": "Some of these results are doubtful; see the notes after them.", "structure": {"cell": {"a": 4.554, "c": 22.293}, "sites": [["Sc", "6c", 0, 0, 0.1235], ["Sc", "6c", 0, 0, 0.3736], ["Co", "6c", 0, 0, 0.249], ["Cu", "3a", 0, 0, 0], ["Zn", "3b", 0, 0, 0.5]], "relaxed_in": "r²SCAN", "starting_structure": "a calculated one from the Alexandria database"}, "values": {"sites": {"Sc1": {"Vzz_1e21_V_per_m2": -0.1, "asymmetry": 0.0, "isotope": "45Sc", "quadrupole_coupling_size_MHz": 0.525, "highest_NQR_line_MHz": 0.112}, "Sc2": {"Vzz_1e21_V_per_m2": 0.11, "asymmetry": 0.0, "isotope": "45Sc", "quadrupole_coupling_size_MHz": 0.579, "highest_NQR_line_MHz": 0.124}, "Co": {"Vzz_1e21_V_per_m2": 0.1, "asymmetry": 0.0, "isotope": "59Co", "quadrupole_coupling_size_MHz": 1.05, "highest_NQR_line_MHz": 0.224}, "Cu": {"Vzz_1e21_V_per_m2": 0.16, "asymmetry": 0.0, "Vzz_axis": "along c (towards a neighbouring Sc)", "isotope": "63Cu", "quadrupole_coupling_size_MHz": 0.855, "highest_NQR_line_MHz": 0.427}, "Zn": {"Vzz_1e21_V_per_m2": -0.22, "asymmetry": 0.0, "isotope": "67Zn", "quadrupole_coupling_size_MHz": 0.644, "highest_NQR_line_MHz": 0.193}}}, "ground_state": {"method": "r²SCAN", "program": "dft", "energy_above_hull_meV_per_atom": 46, "magnetic_order": "ferromagnetic"}, "notes_on_the_results": {"notes": ["At Cu, a coarser mesh of k-points changes the gradient by 6%.", "By Löwdin's projections, Cu's d orbitals hold 9.68 electrons, and dxy + dx²−y² − (dxz + dyz)/2 − dz² is 0.00, with z along the axis of Vzz. These counts move charge from anions to cations, so they compare only between sites with like neighbours, and to about 0.03 electron. A positive imbalance makes Vzz more positive, but uneven p orbitals, which aren't counted, often outweigh it.", "At Sc1, Sc2, Co and Zn, a coarser mesh of k-points may change the gradient by up to a quarter, or by 0.04 × 10²¹ V/m² where it is small."]}, "run_times": {"this_property": ["r²SCAN single point with electric field gradients, 2 runs (8 atoms, spin-polarised): 43 s (1,372 k-points) and 72 s (2,916 k-points) on 16 vCPUs (AMD EPYC).", "r²SCAN single point (8 atoms, 864 k-points, spin-polarised): 29 s on 16 vCPUs (AMD EPYC).", "Together these used 38 vCPU-minutes."]}}